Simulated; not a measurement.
{"formula": "FeCo2Ni5", "space_group": "Pbam", "property": "relaxed structure and formation energy", "method": {"name": "r²SCAN", "program": "dft", "known_error": "On magnetic metals in our tests, it missed measured formation enthalpies by 0.08 eV per atom and volumes by 2% on average. Its competing phases and elements may have used any of our builds. Put on one zero, their energies agreed within 0.13 meV per atom in nine of ten, but about one magnetic run in fifty ended in another state."}, "notes": ["A learned potential took the relaxation's first steps, and DFT finished it. No distortion of lower symmetry was looked for, except any that an order of spins or orbitals brings, so the crystal may be unstable against one.", "The hull is built from a list of measured and predicted phases of these elements, in the same method. Most of those were relaxed by a learned potential and then loosely by DFT, which in a few left the potential's cell as it was.", "In our tests the cohesive energies of 22 transition metals missed by 0.4 eV per atom on average, and a compound carries its elements' errors in proportion.", "The states at the Fermi level are averaged over about 0.1 eV.", "A label such as Ni1 counts that element's sites, in the structure's order.", "The formation energy is relative to ferromagnetic bcc Fe, ferromagnetic fcc Co (lower in r²SCAN than its usual form) and ferromagnetic fcc Ni.", "Our list of phases has no other structure of this formula, so none was compared.", "r²SCAN puts the magnetic metals Cr, Fe and Co too low in energy beside many of their compounds, so one that has been made can seem unstable, most of all where that element is among its competing phases. In our tests, the formation energies of CoSb, Co₂P, Zr₂Co, HfCo₂, FeGe, FeSi and Cr₃Si lay about 0.1 to 0.2 eV per atom above measured ones, but those of Pt's alloys with Cr or Fe (CrPt₃, FePt, FePt₃ and Fe₃Pt) lay about as far below.", "r²SCAN can give a metal moments that are too large, or that the real one lacks, and can choose the wrong order."], "values": {"formation_energy_eV_per_atom": -0.027, "energy_above_hull_meV_per_atom": 50, "cohesive_energy_eV_per_atom": 4.7, "band_gap_eV": 0.0, "states_at_fermi_level_per_eV_per_atom": 0.86, "unenhanced_sommerfeld_coefficient_mJ_per_K2_per_mol_of_atoms": 2.03, "density_g_per_cm3": 9.01, "volume_Å3_per_atom": 10.76, "magnetic_order": "ferromagnetic", "kind_of_order_is_decided_in_this_method": true, "net_moment_μB_per_formula_unit": 10.07, "dimensions_of_bonding": 3, "is_polar": false, "nearest_neighbours_Å": {"Co–Ni": 2.45, "Ni–Ni": 2.45, "Fe–Co": 2.47}, "neighbours": {"Fe": "4 Co at 2.47 Å and 8 Ni (4 at 2.47 and 4 at 2.52 Å) [cuboctahedron]", "Co": "10 Ni at 2.45 to 2.54 Å and 2 Fe at 2.47 Å [cuboctahedron]", "Ni1": "6 Ni (4 at 2.45 and 2 at 2.53 Å), 4 Co at 2.46 Å and 2 Fe at 2.52 Å [cuboctahedron]", "Ni2": "4 Co (2 at 2.45 and 2 at 2.46 Å), 7 Ni at 2.45 to 2.53 Å and 1 Fe at 2.52 Å [cuboctahedron]", "Ni3": "6 Ni (4 at 2.45 and 2 at 2.46 Å), 2 Fe at 2.47 Å and 4 Co (1 at 2.49, 1 at 2.51 and 2 at 2.54 Å) [cuboctahedron]"}, "shortest_distances_of_other_pairs_Å": {"Fe–Fe": 3.39, "Co–Co": 3.39}, "lowest_mixture_of_other_formulas": [{"formula": "CoNi", "space_group": "Pmma", "share_of_atoms": 0.5, "formation_energy_eV_per_atom": -0.024, "structure_is_from": "our own calculations"}, {"formula": "FeNi3", "space_group": "Pm-3m", "share_of_atoms": 0.5, "formation_energy_eV_per_atom": -0.13, "structure_is_from": "the Materials Project"}], "energy_above_that_mixture_meV_per_atom": 50}, "structure": {"cell": {"a": 5.032, "b": 10.104, "c": 3.386}, "sites": [["Fe", "2a", 0, 0, 0], ["Co", "4h", 0.251, 0.1263, 0.5], ["Ni", "2c", 0, 0.5, 0], ["Ni", "4g", 0.0027, 0.7508, 0], ["Ni", "4h", 0.2468, 0.3745, 0.5]], "relaxed_in": "r²SCAN", "before_relaxation": {"source": "a calculated one from the Alexandria database", "space_group": "Pbam", "cell": {"a": 5.006, "b": 10.024, "c": 3.511}, "sites": [["Fe", "2a", 0, 0, 0], ["Co", "4h", 0.2461, 0.1254, 0.5], ["Ni", "2c", 0, 0.5, 0], ["Ni", "4g", 0.0064, 0.751, 0], ["Ni", "4h", 0.2448, 0.3747, 0.5]]}}, "notes_on_the_results": {"notes": ["The relaxed crystal is itself among the listed phases, one from Alexandria."]}, "run_times": {"relaxation_and_ground_state": ["The learned potential PET-OMat, first guess at the structure, which DFT may not use (16 atoms): 7 s on 4 vCPUs (Intel Xeon).", "r²SCAN single point, 2 runs (16 atoms): 27 s (60 k-points, spin-polarised) and 59 s (252 k-points, light settings) on 4 vCPUs (Intel Xeon).", "r²SCAN single point, 26 runs (spin-polarised): from 20 s (16 atoms, 252 k-points, light settings) to 8.2 min (32 atoms, 135 k-points, light settings) on 16 vCPUs (Intel Xeon), summing to 41 min.", "r²SCAN relaxation, 5 runs (spin-polarised): from 41 s (16 atoms, 216 k-points, 7 steps) to 88 s (16 atoms, 216 k-points, 6 steps) on 16 vCPUs (Intel Xeon), summing to 5.1 min.", "r²SCAN single point with band energies (16 atoms, 512 k-points, bands at 246 k-points, spin-polarised): 83 s on 16 vCPUs (Intel Xeon).", "Together these used 13 vCPU-hours."]}}